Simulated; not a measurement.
{"formula": "TlSrYCl6", "space_group": "P-31c", "property": "spin–orbit splittings at the band edges", "method": {"name": "r²SCAN with spin–orbit coupling", "program": "dft", "known_error": "In our tests on 11 semiconductors with no atom heavier than tellurium, r²SCAN's split-off energies were typically 5% under the measured ones (in Carrier and Wei, arXiv:cond-mat/0403409), while its gaps are usually too narrow, and its spin splittings have had only one test against measurement (Sakano et al., arXiv:1205.3005)."}, "notes": ["The bands, and so the gap, were made self-consistent with spin–orbit coupling, with no atom moved.", "The crystal has an inversion, which with time reversal keeps every level twofold, so no band's spins are split.", "The remaining notes are on the crystal's structure and ground state.", "The gap of a halide in r²SCAN+rVV10 is typically 25 to 35% too narrow, by our tests.", "With spin–orbit coupling a gap in r²SCAN+rVV10 is usually too narrow, so it needn't be nearer the real one than the gap without."], "structure": {"cell": {"a": 7.312, "c": 12.615}, "sites": [["Tl", "2b", 0, 0, 0], ["Sr", "2c", "1/3", "2/3", 0.25], ["Y", "2d", "2/3", "1/3", 0.25], ["Cl", "12i", 0.025, 0.3823, 0.6307]], "relaxed_in": "r²SCAN+rVV10", "starting_structure": "a calculated one from the Alexandria database"}, "values": {"r²SCAN_gap_without_the_coupling_eV": 4.65, "r²SCAN_gap_with_the_coupling_eV": 4.43, "valence_top_at": "Γ", "conduction_bottom_at": "Γ", "valence_spin_splitting_meV": 0, "valence_spin_splitting_coefficient_α_eV_Å": 0, "conduction_spin_splitting_meV": 0, "conduction_spin_splitting_coefficient_α_eV_Å": 0}, "ground_state": {"method": "r²SCAN+rVV10", "program": "dft", "energy_above_hull_meV_per_atom": 61, "magnetic_order": "none"}, "notes_on_the_results": {"notes": ["Without the coupling, the conduction edge at M has three levels within 299 meV. With it, the second pair of levels there lies 121 meV higher than the first, and the third 494 meV higher. The closest fit to one threefold level has a split-off energy of 380 meV, with the reverse of the coupling's sign in p orbitals. That doesn't count as a value, since without the coupling another level lies only 85 meV beyond them, and may be among those pairs.", "Without the coupling, the valence edge isn't a threefold level that lies clear of the other bands, so it gets no split-off energy."]}, "run_times": {"this_property": ["r²SCAN single point, 2 runs (18 atoms): 16 s (32 k-points) and 45 s (75 k-points) on 4 vCPUs (Intel Xeon).", "r²SCAN single point with band energies (18 atoms, 32 k-points, bands at 25 k-points): 20 s on 16 vCPUs (Intel Xeon).", "r²SCAN single point with band energies (18 atoms, 32 k-points, bands at 9 k-points): 23 s on 4 vCPUs (Intel Xeon).", "r²SCAN+SOC single point with band energies (18 atoms, 32 k-points, with a search for the band edges over many further k-points): 23 s on 16 vCPUs (Intel Xeon).", "Together these used 17 vCPU-minutes."]}}